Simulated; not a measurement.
{"formula": "LiTi2(PO4)3", "space_group": "R-3c", "property": "Seebeck coefficient against doping and temperature", "of": {"carriers": "holes"}, "method": {"name": "Boltzmann equation at a constant relaxation time, on r²SCAN's bands with spin–orbit coupling", "program": "The DFT code and BoltzTraP2 26.3.1", "known_error": "In our only tests with gaps over 1 eV in r²SCAN, on three oxides and TiCoSb, whose gaps reach 2.2 eV, it fell short of all 14 measured coefficients, typically by a third."}, "notes": ["BoltzTraP2 interpolated the bands from 39 k-points that symmetry leaves distinct, and misses further points near the edges by about 1 meV.", "Each mass is that of one parabolic band with as many holes and the same conductivity or Seebeck coefficient.", "The values without an axis are for grains of all orientations side by side.", "While one sign of carrier conducts, the coefficient depends on how the relaxation time changes with energy, and not on its length. The second set of values has scattering in proportion to the density of states, which in doped crystals missed measurements by more, nearly always falling short, and sometimes had the wrong sign.", "The highest power factor is sought among the dopings of 10¹⁷ to 10²¹ per cm³ that give the coefficient the carriers' own sign, and leave the Fermi level within 0.5 eV of the gap.", "Doping only moves the Fermi level in the static crystal's bands, which is crude at 10²¹ per cm³. Phonon drag and polarons are left out, and whether the crystal can be so doped or so heated isn't calculated.", "The remaining notes are on the crystal's structure and ground state.", "The gap in r²SCAN is typically 20 to 30% too narrow, by our tests."], "values": {"net_doping_per_cm3": [1e+18, 1e+19, 1e+20, 1e+21], "seebeck_coefficient_microvolt_per_K": {"300 K": [603, 405, 214, 72], "600 K": [690, 492, 296, 116], "900 K": [733, 534, 337, 144]}, "seebeck_coefficient_with_scattering_by_density_of_states_microvolt_per_K": {"300 K": [550, 353, 168, 39], "600 K": [637, 439, 244, 71], "900 K": [684, 486, 288, 99]}, "seebeck_coefficient_by_axis_microvolt_per_K": {"a": {"300 K": [604, 407, 216, 72], "600 K": [692, 493, 297, 116], "900 K": [732, 534, 336, 142]}, "c": {"300 K": [590, 392, 198, 61], "600 K": [675, 477, 282, 118], "900 K": [741, 543, 347, 173]}}, "conductivity_over_relaxation_time_1e18_per_ohm_m_s": {"300 K": [0.014, 0.14, 1.4, 12], "600 K": [0.013, 0.13, 1.2, 11], "900 K": [0.01, 0.1, 1.0, 8.8]}, "conductivity_over_relaxation_time_by_axis_1e18_per_ohm_m_s": {"a": {"300 K": [0.019, 0.19, 1.9, 17], "600 K": [0.018, 0.17, 1.7, 15], "900 K": [0.014, 0.14, 1.4, 12]}, "c": {"300 K": [0.0037, 0.037, 0.36, 2.4], "600 K": [0.0029, 0.029, 0.28, 2.2], "900 K": [0.0023, 0.023, 0.23, 1.9]}}, "fermi_level_below_the_valence_band_top_eV": {"300 K": [-0.12, -0.06, 0.01, 0.14], "600 K": [-0.29, -0.17, -0.05, 0.12], "900 K": [-0.49, -0.31, -0.13, 0.08]}, "conductivity_mass_in_electron_masses": {"300 K": [2.0, 2.0, 2.0, 2.3], "600 K": [2.2, 2.2, 2.3, 2.6], "900 K": [2.7, 2.7, 2.8, 3.2]}, "seebeck_mass_in_electron_masses": {"300 K": [2.3, 2.3, 2.3, 2.5], "600 K": [2.3, 2.3, 2.3, 2.2], "900 K": [2.1, 2.1, 2.1, 1.9]}, "highest_power_factor_over_relaxation_time_1e10_W_per_m_K2_s": {"300 K": 7.3, "600 K": 16, "900 K": 20}, "doping_at_that_power_factor_per_cm3": {"300 K": 3e+20, "600 K": 5e+20, "900 K": 6e+20}, "seebeck_coefficient_at_that_power_factor_microvolt_per_K": {"300 K": 138, "600 K": 164, "900 K": 182}, "gap_of_these_bands_eV": 2.99}, "structure": {"cell": {"a": 8.546, "c": 20.785}, "sites": [["Li", "6b", 0, 0, 0], ["Ti", "12c", 0, 0, 0.1409], ["P", "18e", 0.2909, 0, 0.25], ["O", "36f", 0.0009, 0.1878, 0.1899], ["O", "36f", 0.0233, 0.1879, 0.9203]], "relaxed_in": "r²SCAN", "starting_structure": "a measured one from the Crystallography Open Database"}, "ground_state": {"method": "r²SCAN", "program": "dft", "energy_above_hull_meV_per_atom": 0, "magnetic_order": "none"}, "notes_on_the_results": {"notes": ["The bands have a gap of 2.99 eV, against a gap of 3.00 eV without spin–orbit coupling.", "Within 0.3 eV of their top, the valence bands have maxima at Γ (one valley) and at the zone-boundary point k = (0, 0, 1.5) (one valley, 0.13 eV lower). Here k is in the reciprocal axes of the conventional cell. Valleys with a barrier of under 15 meV between them count as one."]}, "run_times": {"this_property": ["r²SCAN+SOC single point with band energies, 2 runs (36 atoms, 3×3×3 k-mesh): 35 s (bands at 16 k-points) and 43 s (bands at 51 k-points) on 16 vCPUs (Intel Xeon).", "BoltzTraP2, band interpolation and Boltzmann transport (36 atoms, 24 bands, 39 irreducible k-points): 10 s on 4 vCPUs (Intel Xeon).", "BoltzTraP2, band interpolation and search for valleys (36 atoms, 24 bands, 39 irreducible k-points): 4 s on 4 vCPUs (Intel Xeon).", "Together these used 22 vCPU-minutes."]}}